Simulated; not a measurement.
{"property": "binding energies and charge levels of a defect pair", "host": "rutile SnO₂", "formula": "SnO2", "space_group": "P4_2/mnm", "defect": "N on a site of O next to Sb on a site of Sn", "symbol": "N_O–Sb_Sn", "method": "The defects' values and the gaps are calculated by DFT, and not measured. The main ones are the hybrid HSE06's, with PBE0's and r²SCAN's beside them where those were obtained. The program is the DFT code, a plane-wave PAW code, at 420 eV, with one mean-value k-point in each supercell. In every functional the cell is held at r²SCAN's lattice, and the host's sites and the distances between them are r²SCAN's. At each charge r²SCAN relaxed many starts in the small cell (sites, bonds made or broken, spins and random moves), and the best of those in the main cell. HSE06 then relaxed the best few at the charges that might be stable, with further starts where a carrier might settle on one atom. PBE0, whose gap is wider, relaxed HSE06's lowest states again. Charged cells have Kumagai and Oba's correction (Phys. Rev. B 89, 195205), by our own code, with the static permittivity. Band edges are the perfect crystal's in the same functional, a hybrid's from a coarse mesh plus r²SCAN's change to a fine one, and they aren't shifted to the measured gap. As a check of the size, r²SCAN's lowest structures were relaxed again in the large cell. There is no spin–orbit coupling, dispersion term or vibrational energy. Each run's spin is collinear and fixed. Open shells with no net spin were tried only on dangling bonds in a covalent crystal, or where some moments had turned over by themselves. Holes on separate anions were mostly tried only with parallel spins, so their net spin is undecided.", "known_error": "Against 60 measured levels of pairs, most of them in Si and none a deep one in an oxide, this method's HSE06 missed by 0.09 eV on average and by at most 0.42, so close levels or spins may be in the wrong order, and 14 of the 60 came out metastable or at or beyond a band's edge. Against 18 measured binding energies HSE06 missed by 0.21 eV on average and by at most 0.74, nearly always binding too strongly. Other functionals' values weren't checked against measurements. Levels in wide-gap oxides and nitrides are probably less sure, since they move with the share of exact exchange. The large cell moved about 95% of r²SCAN's levels and bindings by 0.09 eV or less, though it tends to move a layered host's further. Searching 61 defects again, with three times the random moves, found a lower state in HSE06 for 5 of them, by 0.2 to 0.5 eV, and at 7 of 183 stable charges.", "definitions": "The two parts are nearest neighbours of their kinds of site, and an interstitial lies beside its partner or on an atom beside it. A binding energy is the separate parts' energy less the pair's, so it's positive where they attract. At a fixed charge the parts share it in the cheapest way that their counted states allow, which may leave a hole (h⁺) or an electron (e⁻) to the crystal. At a given Fermi level each has its own stable charge, and electrons come and go at that level. A neutral defect is the lowest of its neutral state and its charged ones with their carriers given to the crystal, at the band's edge or self-trapped. Each charge has the lowest sites, shape and spin that were found for it, so a level may join states on unlike sites. Levels are thermodynamic. Stable charges, structures and unlabelled values are HSE06's. A level at or just beyond an edge is of a localised state, and may lie inside the real gap, above all where HSE06's is too narrow. Another functional's values are for the same charges, from its own valence band, and may lie outside its own gap. They're left out where no such state was obtained in it, or its lowest isn't counted. A state isn't counted if a carrier has over 30% of its weight spread on the far half of the atoms, so shallow, hydrogen-like levels are missing, and such a donor or acceptor shows as charged across the gap. Nor is one in which the host breaks down at an extreme charge, by joining its anions with more holes than the parts bring or by further atoms leaving their sites, though most that have a milder charge's shape do count, as do most pairs with v_O at +2. Such states weren't searched in full. A state's energy is its cell's less the perfect cell's, with its electrons exchanged at the valence band's top and no reservoir for its atoms. Its nearest atoms are in Å from its middle. An atom's moment is the spin in its share of the cell, which can be a neighbour's dangling bond's. A small v is a vacancy.", "notes_with_values_in_HSE06_unless_they_name_another_method": ["Some of these results are doubtful; see the notes after them."], "band_gap_eV": {"HSE06": 2.84, "PBE0": 3.55, "r2SCAN": 1.77}, "binding_energies": {"at_fixed_charge": [{"reaction": "N_O(+5) + Sb_Sn(+1) → N_O–Sb_Sn(+6)", "doubt": "Undecided, since in HSE06 it would move by -1.1 eV with the rearranged states that aren't counted.", "binding_eV": {"HSE06": -0.68, "PBE0": -0.68, "r2SCAN": -0.69, "r2SCAN_in_the_large_cell": -0.56}}, {"reaction": "N_O(0) + Sb_Sn(+1) → N_O–Sb_Sn(+1)", "binding_eV": {"HSE06": 0.09, "PBE0": 0.09, "r2SCAN": 0.11, "r2SCAN_in_the_large_cell": 0.11}}, {"reaction": "N_O(-1) + Sb_Sn(+1) → N_O–Sb_Sn(0)", "binding_eV": {"HSE06": 0.82, "PBE0": 0.82, "r2SCAN": 0.82, "r2SCAN_in_the_large_cell": 0.82}}], "by_fermi_level_in_HSE06": [{"fermi_level": "the valence band's top", "reaction": "N_O(+5) + Sb_Sn(+1) → N_O–Sb_Sn(+6)", "doubt": "Undecided, since in HSE06 it would move by -1.1 eV with the rearranged states that aren't counted.", "binding_eV": {"HSE06": -0.68}}, {"fermi_level": "mid-gap", "reaction": "N_O(0) + Sb_Sn(+1) → N_O–Sb_Sn(+1)", "binding_eV": {"HSE06": 0.09}}, {"fermi_level": "the conduction band's bottom", "reaction": "N_O(-1) + Sb_Sn(+1) → N_O–Sb_Sn(0)", "binding_eV": {"HSE06": 0.82}}], "between_neutral_defects_in_HSE06": {"binding_eV": {"HSE06": 1.18}, "with_their_carriers_in_the_crystal": ["Sb_Sn(+1)"]}, "further_apart_in_r2SCAN": {"charge": 0, "about": "Some pairings beyond nearest neighbours, on the nearest pair's kinds of site, each relaxed once at its spin, with no search. A negative energy means that it's bound more strongly.", "pairings": [{"sites_apart_Å": 3.61, "energy_above_the_nearest_pair_eV": {"r2SCAN": 0.49}}, {"sites_apart_Å": 3.81, "energy_above_the_nearest_pair_eV": {"r2SCAN": 0.43}}, {"sites_apart_Å": 4.26, "energy_above_the_nearest_pair_eV": {"r2SCAN": 0.51}}, {"sites_apart_Å": 4.67, "energy_above_the_nearest_pair_eV": {"r2SCAN": 0.42}}, {"sites_apart_Å": 4.83, "energy_above_the_nearest_pair_eV": {"r2SCAN": 0.48}}, {"sites_apart_Å": 4.83, "energy_above_the_nearest_pair_eV": {"r2SCAN": 0.49}}]}}, "stable_charges_in_HSE06": [6, 1, 0], "charge_transition_levels": [{"transition": "(+6/+1)", "above_valence_band_eV": {"HSE06": 0.53, "PBE0": 0.91, "r2SCAN": -0.44, "r2SCAN_in_the_large_cell": -0.45}, "below_conduction_band_in_HSE06_eV": 2.31}, {"transition": "(+1/0)", "above_valence_band_eV": {"HSE06": 1.76, "PBE0": 2.15, "r2SCAN": 0.94, "r2SCAN_in_the_large_cell": 0.93}, "below_conduction_band_in_HSE06_eV": 1.08}], "levels_of_metastable_charges_between": [{"transition": "(+6/+5)", "above_valence_band_eV": {"HSE06": 0.93, "r2SCAN": 0.13}, "below_conduction_band_in_HSE06_eV": 1.91}, {"transition": "(+5/+4)", "above_valence_band_eV": {"HSE06": 0.67, "r2SCAN": -0.3}, "below_conduction_band_in_HSE06_eV": 2.17}, {"transition": "(+4/+3)", "above_valence_band_eV": {"HSE06": 0.27, "r2SCAN": -0.77}, "below_conduction_band_in_HSE06_eV": 2.57}, {"transition": "(+3/+2)", "above_valence_band_eV": {"HSE06": 0.86}, "below_conduction_band_in_HSE06_eV": 1.98}], "parts_alone": {"N_O": {"stable_charges_in_HSE06": [5, 4, 0, -1], "charge_transition_levels": [{"transition": "(+5/+4)", "above_valence_band_eV": {"HSE06": 0.32, "PBE0": 0.7, "r2SCAN": -0.57, "r2SCAN_in_the_large_cell": -0.71}, "below_conduction_band_in_HSE06_eV": 2.53}, {"transition": "(+4/0)", "above_valence_band_eV": {"HSE06": 0.78, "PBE0": 1.16, "r2SCAN": -0.21, "r2SCAN_in_the_large_cell": -0.22}, "below_conduction_band_in_HSE06_eV": 2.07}, {"transition": "(0/-1)", "above_valence_band_eV": {"HSE06": 2.48, "PBE0": 2.88, "r2SCAN": 1.65, "r2SCAN_in_the_large_cell": 1.64}, "below_conduction_band_in_HSE06_eV": 0.36}], "levels_of_metastable_charges_between": [{"transition": "(+4/+3)", "above_valence_band_eV": {"HSE06": 1.03, "PBE0": 1.41, "r2SCAN": -0.06, "r2SCAN_in_the_large_cell": -0.11}, "below_conduction_band_in_HSE06_eV": 1.81}, {"transition": "(+3/+2)", "above_valence_band_eV": {"HSE06": 0.74, "PBE0": 1.13, "r2SCAN": -0.14, "r2SCAN_in_the_large_cell": -0.16}, "below_conduction_band_in_HSE06_eV": 2.1}, {"transition": "(+2/+1)", "above_valence_band_eV": {"HSE06": 1.02, "PBE0": 1.4, "r2SCAN": -0.22}, "below_conduction_band_in_HSE06_eV": 1.82}, {"transition": "(+1/0)", "above_valence_band_eV": {"HSE06": 0.32, "PBE0": 0.7, "r2SCAN": -0.42}, "below_conduction_band_in_HSE06_eV": 2.53}]}, "Sb_Sn": {"stable_charges_in_HSE06": [1], "charge_transition_levels": []}}, "states": [{"method": "HSE06", "charge": 6, "stable_for_fermi_levels_eV": [0.0, 0.53], "net_spin_μB": 0, "structure": "One N lies between the sites, with 2 O at 1.24 to 1.25 Å. One Sb lies between the sites, with 6 O at 1.88 to 2.16 Å. A 6-fold site of Sn is empty, 1.24 Å from the N and 2.07 Å from the Sb. A 3-fold site of O is empty, 1.99 Å from the N and 3.53 Å from the Sb. The two empty sites are 2.07 Å apart. Those two atoms are 3.30 Å apart.", "energy_eV": {"HSE06": -279.356}, "of_which_Kumagai_Oba_correction_eV": 5.139, "nearest_atoms": ["N 0.17 -1.20 -0.53", "Sb 0.28 2.09 -0.35", "O 1.40 -1.35 -0.52", "O -0.35 -1.06 -1.66", "O -1.44 1.33 -0.35", "O 1.76 3.36 -0.34", "O 1.15 1.19 -1.86", "O 1.12 1.13 1.14", "O -0.52 3.56 0.98", "O -0.52 3.57 -1.70", "Sn 0.37 0.21 2.91", "Sn -2.34 -2.56 1.23", "O -1.28 -3.32 -0.34", "O -1.18 -3.20 2.77", "O -1.27 1.39 2.73", "O 1.64 -1.34 2.74", "O -2.99 -1.41 2.78", "O -3.03 -1.44 -0.34"], "next_state_found": {"method": "HSE06", "higher_by_eV": {"HSE06": 0.25}, "net_spin_μB": 0, "structure": "One O lies between the sites, with 1 N at 1.20 Å, 3 O at 2.12 to 2.73 Å and 1 Sn at 2.52 Å. One N lies between the sites, with 2 O at 1.20 to 1.28 Å and 1 Sn at 2.42 Å. One Sb lies between the sites, with 6 O at 1.88 to 2.16 Å. A 6-fold site of Sn is empty, 1.54 Å from the O, 1.60 Å from the N and 2.06 Å from the Sb. A 3-fold site of O is empty, 1.11 Å from the O, 1.14 Å from the N and 3.79 Å from the Sb. A 3-fold site of O is empty, 1.83 Å from the O, 2.77 Å from the N and 3.52 Å from the Sb."}}, {"method": "HSE06", "charge": 5, "stable_for_fermi_levels_eV": null, "net_spin_μB": 1, "structure": "One Sb lies between the sites, with 4 O at 1.86 to 2.00 Å and 1 N at 2.16 Å. One N lies 0.93 Å from a 6-fold site of Sn, with 2 O at 1.30 to 1.33 Å and 1 Sb at 2.16 Å. A 3-fold site of O is empty, 2.96 Å from the Sb and 2.14 Å from the N. Those two atoms are 2.16 Å apart. Its largest moments, in μB, are 0.52 on N and 0.25 on O.", "energy_eV": {"HSE06": -278.425}, "of_which_Kumagai_Oba_correction_eV": 3.813}, {"method": "HSE06", "charge": 4, "stable_for_fermi_levels_eV": null, "net_spin_μB": 0, "structure": "One Sb lies between the sites, with 4 O at 1.88 to 2.06 Å and 1 N at 2.07 Å. One N lies 0.96 Å from a 6-fold site of Sn, with 2 O at 1.40 to 1.44 Å and 1 Sb at 2.07 Å. A 3-fold site of O is empty, 2.86 Å from the Sb and 1.95 Å from the N. Those two atoms are 2.07 Å apart.", "energy_eV": {"HSE06": -277.759}, "of_which_Kumagai_Oba_correction_eV": 2.415}, {"method": "HSE06", "charge": 3, "stable_for_fermi_levels_eV": null, "net_spin_μB": 1, "structure": "One O lies between the sites, with 1 N at 1.33 Å, 2 Sn at 2.08 to 2.62 Å and 4 O at 2.61 to 2.68 Å. One N lies 0.38 Å from a 3-fold site of O, with 1 O at 1.33 Å, 1 Sb at 2.13 Å and 1 Sn at 2.19 Å. One Sb lies on a 6-fold site of Sn, with 5 O at 1.94 to 2.01 Å and 1 N at 2.13 Å. A 3-fold site of O is empty, 1.46 Å from the O, 2.76 Å from the N and 4.34 Å from the Sb. Its largest moments, in μB, are 0.70 on N and 0.24 on O.", "energy_eV": {"HSE06": -277.487}, "of_which_Kumagai_Oba_correction_eV": 1.363}, {"method": "HSE06", "charge": 2, "stable_for_fermi_levels_eV": null, "net_spin_μB": 0, "structure": "One O lies between the sites, with 1 N at 1.53 Å, 2 Sn at 2.08 to 2.17 Å and 1 O at 2.57 Å. One N lies 0.35 Å from a 3-fold site of O, with 1 O at 1.53 Å, 1 Sb at 2.13 Å and 2 Sn at 2.14 to 2.17 Å. One Sb lies on a 6-fold site of Sn, with 5 O at 1.99 to 2.01 Å and 1 N at 2.13 Å. A 3-fold site of O is empty, 1.14 Å from the O, 2.61 Å from the N and 4.21 Å from the Sb.", "energy_eV": {"HSE06": -276.625}, "of_which_Kumagai_Oba_correction_eV": 0.592}, {"method": "HSE06", "charge": 1, "stable_for_fermi_levels_eV": [0.53, 1.76], "net_spin_μB": 1, "structure": "One N lies on a 3-fold site of O, with 1 Sb at 2.07 Å, 2 Sn at 2.14 Å and 1 O at 2.62 Å. One Sb lies on a 6-fold site of Sn, with 5 O at 1.98 to 2.01 Å and 1 N at 2.07 Å. Those two atoms are 2.07 Å apart. Its largest moments, in μB, are 0.93 on N.", "energy_eV": {"HSE06": -276.716}, "of_which_Kumagai_Oba_correction_eV": 0.178, "nearest_atoms": ["N -0.47 -0.47 0.79", "Sb 0.47 0.47 -0.79", "O 1.36 1.37 -2.31", "O -0.97 1.87 -0.76", "O 1.87 -0.96 -0.76", "O -0.44 -0.45 -2.32", "O 1.38 1.38 0.76", "Sn 0.47 0.47 2.46", "Sn -1.99 -1.99 0.83"]}, {"method": "HSE06", "charge": 0, "stable_for_fermi_levels_eV": [1.76, 2.84], "net_spin_μB": 0, "structure": "One Sb lies on a 6-fold site of Sn, with 1 N at 1.96 Å and 5 O at 2.02 to 2.03 Å. One N lies on a 3-fold site of O, with 1 Sb at 1.96 Å, 2 Sn at 2.04 Å and 1 O at 2.61 Å. Those two atoms are 1.96 Å apart.", "energy_eV": {"HSE06": -274.957}, "of_which_Kumagai_Oba_correction_eV": 0, "nearest_atoms": ["Sb -0.44 0.44 0.76", "N 0.44 -0.44 -0.76", "O -1.41 1.41 -0.73", "O 0.44 -0.44 2.36", "O -1.36 1.36 2.31", "O -1.93 -0.94 0.82", "O 0.94 1.93 0.82", "Sn 1.88 -1.88 -0.79", "Sn -0.44 0.44 -2.38"], "next_state_found": {"method": "HSE06", "higher_by_eV": {"HSE06": 0.05}, "net_spin_μB": 0, "structure": "One Sb lies on a 6-fold site of Sn, with 1 N at 1.95 Å and 5 O at 2.03 to 2.04 Å. One N lies on a 3-fold site of O, with 1 Sb at 1.95 Å and 2 Sn at 2.04 Å. Those two atoms are 1.95 Å apart."}}], "search": {"charges_tried": [-2, -1, 0, 1, 2, 3, 4, 5, 6, 7, 8], "r2SCAN_relaxations_in_the_small_cell": 651, "r2SCAN_relaxations_in_the_main_cell": 66, "HSE06_relaxations": 26}, "host_crystal": {"lattice": "relaxed in r²SCAN", "primitive_cell_Å": ["0.0000 0.0000 3.2003", "4.7600 0.0000 0.0000", "0.0000 4.7600 0.0000"], "atoms_Å": ["Sn 0.0000 0.0000 0.0000", "Sn 2.3800 2.3800 1.6002", "O 1.4560 1.4560 0.0000", "O 3.3040 3.3040 0.0000", "O 0.9240 3.8361 1.6002", "O 3.8361 0.9240 1.6002"], "static_permittivity_in_r2SCAN_xx_yy_zz": [11.9, 11.9, 9.6], "supercells": {"small": {"atoms": 72, "nearest_image_Å": 9.6}, "main": {"atoms": 120, "nearest_image_Å": 12.4, "matrix": [[-2, 2, -1], [2, -1, -2], [-2, -2, 1]], "k_point": [0.188, -0.23, 0.25]}, "large": {"atoms": 288, "nearest_image_Å": 16.5}}}, "notes_on_the_results": {"notes_with_values_in_HSE06_unless_they_name_another_method": ["N_O–Sb_Sn(+6) has a charge correction of 5.1 eV, so its energy is less sure.", "N_O–Sb_Sn(+6) fits a point charge poorly, so its correction may be off by 0.4 eV, by a rough estimate.", "N_O–Sb_Sn(+5) has a state in which atoms of the host have joined or left their sites, which isn't counted, whether the host or a guest holds the further holes. It would lie under the less positive charges for a Fermi level below 0.55 eV.", "N_O–Sb_Sn(+6) has a state in which atoms of the host have joined or left their sites, which isn't counted, whether the host or a guest holds the further holes. It would lie under the less positive charges for a Fermi level below 0.54 eV. The state that is given lies 0.07 eV above it.", "N_O(+5) is metastable: in r²SCAN the same atoms are 0.75 eV lower as another defect, which isn't counted and wasn't itself searched. There: One Sn lies between the sites, with 4 O at 1.92 to 2.03 Å and 1 N at 2.33 Å. One N lies 0.76 Å from a 6-fold site of Sn, with 2 O at 1.25 Å and 1 Sn at 2.33 Å. A 3-fold site of O is empty, 3.31 Å from the Sn and 2.03 Å from the N. Those two atoms are 2.33 Å apart.", "N_O(+5) has a charge correction of 3.8 eV, so its energy is less sure.", "N_O(+5) fits a point charge poorly, so its correction may be off by 0.2 eV, by a rough estimate.", "N_O(+4) fits a point charge poorly, so its correction may be off by 0.2 eV, by a rough estimate.", "N_O(+4) has a state in which atoms of the host have joined or left their sites, which isn't counted, whether the host or a guest holds the further holes. It would lie under the less positive charges for a Fermi level below 0.94 eV. The state that is given lies 0.65 eV above it.", "N_O(+5) has a state in which atoms of the host have joined or left their sites, which isn't counted, whether the host or a guest holds the further holes. It would lie under the less positive charges for a Fermi level below 0.92 eV. The state that is given lies 1.19 eV above it."]}, "run_times": ["search of many r²SCAN relaxations, four at a time, in the small cell, 14 runs (72 atoms): 483 to 2,459 s each on 16 vCPUs (AMD EPYC).", "r²SCAN relaxation, in the main cell, 74 runs: 39 to 320 s each on 8 vCPUs (AMD EPYC, Intel Xeon).", "HSE06 band edges, in the primitive cell (6 atoms): 9 s on 32 vCPUs (AMD EPYC).", "r²SCAN band edges, in the primitive cell, 2 runs (6 atoms): 8 s each on 32 vCPUs (AMD EPYC).", "HSE06 relaxation, in the main cell, 27 runs: 6 to 20 s each on one H100.", "r²SCAN relaxation, in the large cell, 4 runs: 4 to 8 s each on one H100.", "PBE0 relaxation, in the main cell, 4 runs: 5 to 7 s each on one H100.", "PBE0 band edges, in the primitive cell (6 atoms): 8 s on 32 vCPUs (AMD EPYC)."]}